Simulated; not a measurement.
{"formula": "Rb2S2", "space_group": "P-62m", "property": "point defect", "of": {"defect": "Rb vacancy", "site": ["Rb", "3g", 0.6408, 0, 0.5]}, "method": {"name": "HSE06 supercell at one k-point, with the atoms held where r²SCAN+rVV10 left them after a search in PBEsol, and corrected for its size", "program": "VASP 6.6.1, with our DFT code for the band gap and the permittivities, and pydefect 0.10.1 for the correction", "known_error": "This sort of defect wasn't checked systematically, but donors' levels deeper than 0.1 eV were 0.3 eV from measured ones on average, and anion vacancies' 0.5 eV; it binds localised holes less deeply than our study in r²SCAN, by up to 2 eV in the widest gaps."}, "notes": ["Charges from +3 to −1 were calculated, in a supercell of 48 atoms whose images lie 10.7 Å apart. There, at one mean-value k-point, away from Γ, VASP relaxed twelve defect structures with PBEsol, and then, with r²SCAN+rVV10, the best at each charge that the defect held. A relaxation stops, often at its first step in the second functional, once it is predicted to gain under 4 meV more in the first or 8 meV in the second, and that gain is counted. One that runs out of steps may have up to 50 meV left. The size correction (after Kumagai and Oba) uses a static permittivity of 4.7 to 6.4 by axis. Of two sites it is on the one that is lowest at a charge of +1, by 0.10 eV in PBEsol. Its other charges were started only there, and on another site its levels may differ.", "The remaining notes are on the crystal's structure and ground state.", "The gap in r²SCAN+rVV10 is typically 20 to 30% too narrow, by our tests."], "caution": "Some of these results are doubtful; see the notes after them.", "structure": {"cell": {"a": 8.855, "c": 5.981}, "sites": [["Rb", "3f", 0.3054, 0, 0], ["Rb", "3g", 0.6408, 0, 0.5], ["S", "2e", 0, 0, 0.3228], ["S", "4h", "1/3", "2/3", 0.1786]], "relaxed_in": "r²SCAN+rVV10", "starting_structure": "a calculated one from the Materials Project"}, "values": {"host_band_gap_eV": 2.67, "stable_charges": [0, -1], "further_charges_may_be_stable": true, "transition_levels": [{"charges": "0/-1", "above_valence_band_eV": 0.65, "below_conduction_band_eV": 2.03}]}, "ground_state": {"method": "r²SCAN+rVV10", "program": "our DFT code", "energy_above_hull_meV_per_atom": 0, "magnetic_order": "none"}, "notes_on_the_results": {"notes": ["VASP then ran HSE06 on two of the defect's structures and on the perfect cell, with the atoms held. Those are the states that were stable in r²SCAN or might become so, and the hybrid hasn't tested any other charge. The valence-band top is the perfect cell's highest level, moved by r²SCAN's step from its k-point to the true top, and the gap of 2.7 eV is HSE06's by our DFT code.", "As the Fermi level rises through the gap, the defect's charge goes from 0 to −1. (0/−1) lies 0.65 eV above the valence-band top and 2.03 eV below the conduction-band bottom. No positive state was found to be stable in the gap (but no starting structure put a second hole into the first one's distortion).", "Counting from the valence-band top, the study from r²SCAN+rVV10's energies, in the same gap, has (0/−1) at 1.42 eV. That study's energy at a charge of 0 isn't plain r²SCAN's, whose self-interaction tends to spread a carrier. The trapped hole's energy is taken from its orbital, as calculated in the same structure without that carrier.", "At a charge of 0, with one unpaired electron and 85% of the atoms' spin on two S, its 6 nearest S (at first 3.35 to 3.43 Å away) move by 0.1 to 0.4 Å outwards. At a charge of −1, its 6 nearest S (at first 3.35 to 3.43 Å away) move by 0.1 to 0.4 Å outwards.", "With self-interaction taken out, the study in r²SCAN traps a hole 1.42 eV from the valence-band top, at a charge of 0. Methods can differ by half an eV or more on such a carrier, even on one structure.", "HSE06 often makes so wide a gap too narrow, by a few tenths of an eV or, in the widest, by over 2 eV, so levels may lie further from one edge or both than is given, and one just inside the true gap may be missed.", "Another form of this crystal is 1 meV per atom lower, so this one may be unstable to a distortion that this supercell can't hold."]}, "run_times": {"this_property": ["Our DFT code, r²SCAN single point, 2 runs (12 atoms): 10 s (36 k-points) and 16 s (175 k-points) on 4 vCPUs (AMD EPYC).", "Our DFT code, r²SCAN single point with band energies (12 atoms, 36 k-points, bands at 45 k-points): 9 s on 16 vCPUs (AMD EPYC).", "Our DFT code, r²SCAN single point with band energies, 2 runs (12 atoms, 36 k-points): 13 s (bands at 13 k-points) and 15 s (bands at 11 k-points) on 4 vCPUs (AMD EPYC).", "Our DFT code, HSE06 single point (12 atoms, 36 k-points): 38 s on 16 vCPUs (AMD EPYC).", "Our DFT code, r²SCAN single point with band energies (12 atoms, 80 k-points, bands at 4 k-points): 12 s on 4 vCPUs (AMD EPYC).", "Our DFT code, r²SCAN DFPT Γ-point phonons, permittivity and Born charges with their ground state (12 atoms, 45 k-points, further k-points of its own for the field's response): 40 s on 16 vCPUs (AMD EPYC).", "pydefect, finite-size charge corrections, 29 runs: 2 to 5 s each on 4 vCPUs, summing to 76 s.", "Its runs, timed or not, include those on the perfect crystal, and the semilocal search for the defect's structures."]}}